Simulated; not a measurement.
{"formula": "BaCaYSbO6", "space_group": "F-43m", "property": "refractive index and optical absorption", "method": {"name": "r²SCAN by independent particles, moved to HSE06's gap, without excitons, local fields, phonons or spin–orbit coupling", "program": "dft", "known_error": "In our tests on 54 crystals with direct gaps over 1.2 eV, it missed the refractive index measured below the gap by 3% on average, while Abbe numbers were about a quarter too high, and absorption near the edge was often only half the measured."}, "notes": ["If p, d or f levels of Sb form a band edge, spin–orbit coupling mixes them, which can brighten a weak or forbidden transition, though not one that parity forbids.", "The remaining notes are on the crystal's structure and ground state.", "The gap in r²SCAN is typically 20 to 30% too narrow, by our tests."], "values": {"refractive_index_at_long_wavelengths": 1.9, "electronic_permittivity": 3.63, "refractive_index_at_589_nm": 1.94, "abbe_number": 42, "onset_of_direct_absorption_at_1_per_μm_eV": 6.0, "onset_above_band_gap_eV": 0.71, "onset_of_direct_absorption_at_10_per_μm_eV": 6.3, "direct_absorption_at_589_nm_per_μm": 0, "efficiency_of_an_ideal_solar_cell_0.5_μm_thick_by_direct_absorption_percent": 0.0}, "structure": {"cell": {"a": 8.337}, "sites": [["Ba", "4a", 0, 0, 0], ["Ca", "4b", 0.5, 0.5, 0.5], ["Y", "4c", 0.25, 0.25, 0.25], ["Sb", "4d", 0.75, 0.75, 0.75], ["O", "24g", 0.5134, 0.25, 0.25]], "relaxed_in": "r²SCAN", "starting_structure": "a calculated one from the Materials Project"}, "ground_state": {"method": "r²SCAN", "program": "dft", "energy_above_hull_meV_per_atom": 105, "magnetic_order": "none"}, "notes_on_the_results": {"notes": ["Every transition is moved up by 0.84 eV, which makes the least direct gap 5.29 eV, as in HSE06. That is also its band gap.", "The transition across r²SCAN's least direct gap, at Γ, is forbidden or nearly so: its Kane energy 2|p|²/m is under 0.01 eV. The first transition at that point whose mean Kane energy is 1 eV or more lies 0.70 eV higher.", "Direct absorption that is under 1 per μm, but can still matter in a thick piece, begins at the least direct gap of 5.29 eV.", "Up to 12 eV, the mean ε₂, smoothed by 0.1 eV, has peaks of 6.3 at 7.5 eV, 4.7 at 8.9 eV and 4.4 at 10.2 eV.", "The onsets share the error of HSE06's gap. In our tests on crystals other than halides to which it gave 4 to 6 eV, HSE06 missed 14 measured band gaps by 0.4 eV on average, nearly always too narrow, and 28 edges of absorption by as much, either way."]}, "run_times": {"this_property": ["HSE06 single point (10 atoms, 4×4×4 k-mesh): 9 s on 16 vCPUs (AMD EPYC).", "r²SCAN single point with independent-particle optics (10 atoms, 5×5×5 k-mesh, 88 bands, k·p interpolation between the k-points): 28 s on 4 vCPUs (AMD EPYC).", "r²SCAN single point with independent-particle optics (10 atoms, 5×5×5 k-mesh, 1 k-point for the optics, 34 empty bands): 9 s on 4 vCPUs (AMD EPYC).", "Together these used 4.9 vCPU-minutes."]}}